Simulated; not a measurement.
{"formula": "CaIrO3", "space_group": "Cmcm", "property": "relaxed structure and ground state", "method": {"name": "r²SCAN+rVV10", "program": "dft", "spin_orbit_shift_from": {"band gap": "r²SCAN+rVV10+SOC", "formation energy": "r²SCAN+rVV10+SOC"}, "in_general": "The crystal is relaxed with density functional theory in a plane-wave PAW code, using r²SCAN+rVV10, with spin. That is r²SCAN, a meta-GGA functional, with the nonlocal rVV10 term for dispersion forces. DFT starts from a learned potential's guess (PET-MAD or PET-OMat) where that lies near the starting structure, and from the starting structure too where the guess goes far. A few collinear magnetic orders are tried wherever a moment survives, and the relaxation keeps the starting symmetry unless such an order lowers it. All this is at 0 K, for perfectly ordered crystals, without zero-point energy, spin–orbit coupling or a Hubbard U.", "caveats": ["The ground state's runs didn't search the filling of the open d or f shell, so a state of lower energy, perhaps with a gap, may have been missed."]}, "values": {"volume_Å3_per_atom": 11.18, "density_g_per_cm3": 8.33, "formation_energy_eV_per_atom": -1.952, "cohesive_energy_eV_per_atom": 5.62, "band_gap_eV": 0.0, "formation_energy_with_spin_orbit_eV_per_atom": -1.971, "band_gap_with_spin_orbit_eV": 0.0, "magnetic_order": "antiferromagnetic", "net_spin_moment_μB_per_formula_unit": 0.0, "largest_atomic_spin_moment_μB": 0.41}, "structure": {"cell": {"a": 3.163, "b": 9.725, "c": 7.27}, "sites": [["Ca", "4c", 0, 0.2479, 0.25], ["Ir", "4a", 0, 0, 0], ["O", "4c", 0, 0.9215, 0.25], ["O", "8f", 0, 0.3739, 0.5508]], "relaxed_in": "r²SCAN+rVV10", "starting_structure": "a measured one from the Crystallography Open Database", "before_relaxation": {"space_group": "Cmcm", "cell": {"a": 3.136, "b": 9.884, "c": 7.299}, "sites": [["Ca", "4c", 0, 0.2504, 0.25], ["Ir", "4a", 0, 0, 0], ["O", "4c", 0, 0.925, 0.25], ["O", "8f", 0, 0.3728, 0.5504]]}}, "measured": ["Measured at 293 K: a = 3.136 Å, b = 9.884 Å and c = 7.299 Å (Martin et al., American Mineralogist, 2007; COD 9010357). The relaxed volume is 1.2% smaller. In the measured cell, the relaxed fractional coordinates put every atom within 0.04 Å of its measured place."], "notes_on_the_results": {"notes": ["Relaxed CaIrO₃: space group Cmcm, 10 atoms in the primitive cell, 11.18 Å³ per atom, 8.33 g/cm³", "Neighbours: Ca has 8 O (2 at 2.31, 4 at 2.45 and 2 at 2.51 Å) [1 more O at 3.17 Å]. Ir has 6 O (2 at 1.97 and 4 at 2.03 Å) [IrO₆ octahedron, angles 78 to 102°]. O1 has 2 Ir at 1.97 Å (134° apart) and 2 Ca at 2.31 Å. O2 has 2 Ir at 2.03 Å (102° apart) and 3 Ca (2 at 2.45 and 1 at 2.51 Å). The shortest Ca–Ir distance is 3.02 Å, Ca–Ca 3.16 Å and Ir–Ir 3.16 Å.", "Formation energy: −1.952 eV per atom, from fcc Ca (space group Fm-3m), fcc Ir (space group Fm-3m) and O₂ molecules.", "Magnetism: undecided, since the lowest states are too close to rank with confidence. One has a net moment of 1.0 μB per formula unit, and the results here are for another, which is antiferromagnetic, with no net moment. Spins are parallel out to 3.16 Å, and opposed in half of the Ir–Ir pairs at 3.64 Å and in half at 4.82 Å. The spins form (001) layers 3.6 Å apart, two up and two down. The moments within atomic spheres, whose radii are about 0.4 of each atom's shortest bond and so grow with it, are Ir ±0.41; O1 ±0.15 and 0.00; O2 ±0.09 μB.", "This is the lowest state found from 11 collinear starts. On the structure relaxed from parallel spins, rougher runs with fewer k-points give the states these energies in meV per Ir, by the share of Ir–Ir pairs that are opposed: this order (none at 3.16 Å, half at 3.64 Å and none at 5.11 Å), −6.8; none at 3.16 Å, half at 3.64 Å and all at 5.11 Å, −2.8; parallel, 0; none at 3.16 Å, none at 3.64 Å and all at 5.11 Å, +2.0; all at 3.16 Å, all at 3.64 Å and half at 5.11 Å, +34. With each relaxed and with the full k-points, this state lies 3.0 meV per Ir below parallel spins. The list leaves out further states, from +19.6 up.", "Band gap (r²SCAN+rVV10): none, as the valence and conduction bands overlap, by at least 0.41 eV. The density of states at the Fermi level, averaged over about 0.1 eV, is 0.24 per eV per atom.", "Band gap in r²SCAN+rVV10, with spin–orbit coupling: none, as the valence and conduction bands overlap by at least 0.21 eV. Without it there is none, as they overlap by at least 0.41 eV. The two overlaps come from different k-points, so a change in them needn't all be the coupling's. The coupling raises the density of states at the Fermi level by 0.10 per eV per atom, to 0.34.", "Spin moments in μB with the coupling (and without it, on the same k-mesh), given without their signs, and started from the ground state's own along c: Ir 0.35 (0.41), O 0.00 to 0.12 (0.00 to 0.15). Orbital moments aren't counted.", "In r²SCAN+rVV10 the coupling lowers the formation energy by 0.019 eV per atom, to −1.971."]}, "run_times": {"this_calculation": ["r²SCAN+rVV10 single point, 6 runs (10 atoms): from 6 s (162 k-points, light settings) to 9 s (96 k-points, spin-polarised) on 4 vCPUs (AMD EPYC), summing to 43 s.", "r²SCAN+rVV10 single point, 14 runs (spin-polarised): from 6 s (20 atoms, 96 k-points, light settings) to 43 s (20 atoms, 432 k-points) on 16 vCPUs, summing to 3.8 min.", "r²SCAN+rVV10 relaxation, 6 runs (spin-polarised): from 14 s (10 atoms, 864 k-points, 4 steps) to 69 s (20 atoms, 180 k-points, 13 steps) on 16 vCPUs, summing to 3.6 min.", "r²SCAN+rVV10 single point with band energies, 3 runs (20 atoms, 432 k-points, spin-polarised): from 25 s (bands at 10 k-points) to 79 s (bands at 188 k-points) on 16 vCPUs, summing to 2.5 min.", "r²SCAN+rVV10 single point with density of states (20 atoms, 108 k-points, 864-point k-mesh for the density of states, spin-polarised): 30 s on 16 vCPUs (AMD EPYC).", "r²SCAN+rVV10+SOC single point with density of states (20 atoms, 108 k-points, 864-point k-mesh for the density of states): 3.6 min on 16 vCPUs (AMD EPYC).", "r²SCAN+rVV10+SOC single point with band energies (20 atoms, 108 k-points, bands at 12 k-points): 1.9 min on 16 vCPUs (AMD EPYC).", "Together these used 4.3 vCPU-hours."]}}